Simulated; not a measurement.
{"material": "Mg(0001) on LaScO₃(100) (orthorhombic perovskite structure)", "family": "metal films on oxides and halides", "design": {"metal": "Mg(0001)", "substrate": "LaScO3(100)"}, "interface": "Mg(0001) on LaScO₃(100) (orthorhombic perovskite structure)", "metal_structure": "hcp", "model": "A clean film on a clean face, at 0 K. It is strained to a common cell with at least six of its atoms to a layer, and never to a smaller one or a multiple of that, even where the two lattices match, so it usually meets the face at many different sites. The work of adhesion is the work to part them, or twice the metal's surface energy if that is less. The contact angle follows from it by the Young–Dupré equation.", "method": "r²SCAN+rVV10 with PAW at 450 eV, in the DFT code. The learned potential PET-MAD searched for the face's reconstruction and the film's placing, and DFT relaxed the lowest that it found, with the ceramic's lower half held and the film's outer layers rigid. There is no dipole correction. Each material's crystal and surface energy, and an insulator's band edges, were calculated once beforehand, and aren't among this design's timed runs.", "check_against_measurements": {"summary": "The work of adhesion was compared with published wetting, mostly read at second hand (Harding 1970, Ogino 1973, Li 1992, Gladkikh 2015, and others). Nearly all is of liquid drops, whose works were divided by 0.78, the median ratio of the liquids' measured tensions to the calculated surface energies. On 46 pairs, changes were 0.73 J/m² off, against 0.84 for predicting none, but changes of substrate alone were no better than predicting none, and Fe, Co and Ni on silica came out about 1 J/m² too low. So the least change is supported only for a change of metal. A single contact angle, fitted to all pairs, does better, at 0.60. Pairs that reacted in the laboratory were left out, though some are allowed here, such as Ti on MgO. The angle was not scored, and the height and the barrier are unchecked. Three pairs that were found later, on Y₂O₃ and BaTiO₃, were missed by 0.4 to 0.6 J/m², and leave those figures nearly as they are. Only 16 of the listed crystals were compared, so the rest are unchecked, as are films of Sb, Bi and compounds.", "properties": {"work of adhesion": {"bar": "missed, with an error in a change of 0.73 J/m² where at most 0.45 was allowed, and 73% of signs right where 80% were needed", "least_change_taken_as_resolved": "0.8 J/m²"}}, "failed": {"a work of adhesion's change between two substrates": "an error in a change of 0.68 J/m², against a bar of 0.45 and 0.60 for predicting no change"}}, "work_of_adhesion_J_per_m2": 1.0, "work_to_part_J_per_m2": 1.0, "work_to_part_before_sides_relax_J_per_m2": 1.64, "work_to_part_by_PET_MAD_J_per_m2": 0.87, "given_back_as_sides_relax_J_per_m2": {"film": 0.11, "ceramic": 0.53}, "contact_angle_degrees": 60, "metal_surface_energy_J_per_m2": 0.66, "ceramic_surface_energy_mean_of_both_faces_J_per_m2": 1.45, "first_layer_above_highest_ceramic_atom_angstrom": 1.65, "first_layer_to_nearest_ceramic_atom": {"Mg–O": {"least_angstrom": 1.97, "mean_angstrom": 2.63, "film_atoms": 10, "film_atoms_near_the_least": 6, "near_means_within_angstrom": 0.35}, "Mg–La": {"least_angstrom": 3.26, "mean_angstrom": 3.57, "film_atoms": 10, "film_atoms_near_the_least": 6, "near_means_within_angstrom": 0.35}, "Mg–Sc": {"least_angstrom": 3.36, "mean_angstrom": 3.43, "film_atoms": 10, "film_atoms_near_the_least": 10, "near_means_within_angstrom": 0.35}}, "in_the_top_angstrom_of_a_cell_of_the_bare_face": "4 O, 1 La and 2 Sc", "area_angstrom2": 91.4, "film_principal_strains": [0.0272, 0.014], "angle_as_laid_between_film_shortest_in_plane_bond_and_face_shortest_repeat_degrees": 29.7, "k_mesh": [5, 2, 1], "electron_barrier_with_HSE06_edges_eV": 1.5, "ceramic_HSE06_gap_on_its_mesh_eV": 5.86, "barrier_range_over_the_middle_atoms_eV": 0.33, "barrier_definition": "The bulk's HSE06 conduction edge, lined up on the electrostatic potential at the slab's middle atoms, less the slab's r²SCAN+rVV10 Fermi level. The range is the span of those atoms' line-ups. That span is between single sites of a thin, relaxed slab, and isn't the mean's error. In 173 test designs the innermost atoms alone moved the mean by at most about 0.25 eV.", "bulk_HSE06_and_r2SCAN_edges_seconds_on_16_CPUs": 309, "crystals": ["LaScO₃ is indexed in Pnma, with a = 5.776 Å, b = 8.071 Å, c = 5.665 Å, as DFT relaxed it. It started from the Crystallography Open Database's entry 1532823, which PET-MAD relaxed first."], "structure_relaxed_by_PET_MAD": {"cell_angstrom": [[0.0, 5.665, 0.0], [-16.143, 0.0, 0.0], [0.0, 0.0, 31.147]], "elements": ["O", "O", "O", "O", "La", "La", "O", "O", "Sc", "Sc", "Sc", "Sc", "O", "O", "La", "La", "O", "O", "O", "O", "O", "O", "O", "O", "La", "La", "O", "O", "Sc", "Sc", "Sc", "Sc", "O", "O", "La", "La", "O", "O", "O", "O", "O", "O", "O", "O", "La", "La", "O", "O", "Sc", "Sc", "Sc", "Sc", "O", "O", "La", "La", "O", "O", "O", "O", "O", "O", "O", "O", "La", "La", "O", "O", "Sc", "Sc", "Sc", "Sc", "O", "O", "La", "La", "O", "O", "O", "O", "Mg", "Mg", "Mg", "Mg", "Mg", "Mg", "Mg", "Mg", "Mg", "Mg", "Mg", "Mg", "Mg", "Mg", "Mg", "Mg", "Mg", "Mg", "Mg", "Mg", "Mg", "Mg", "Mg", "Mg", "Mg", "Mg", "Mg", "Mg", "Mg", "Mg", "Mg", "Mg", "Mg", "Mg", "Mg", "Mg", "Mg", "Mg", "Mg", "Mg"], "positions_angstrom": [[-4.155, 0.891, 5.501], [-12.227, 0.891, 5.501], [-7.952, 0.891, 5.5], [-16.024, 0.891, 5.5], [-2.018, 0.109, 6.211], [-10.09, 0.109, 6.211], [-6.054, 3.338, 6.114], [-14.126, 3.338, 6.114], [-16.042, 2.668, 6.434], [-7.97, 2.668, 6.434], [-4.138, 2.668, 6.433], [-12.209, 2.668, 6.433], [-2.018, 2.457, 6.499], [-10.09, 2.457, 6.499], [-6.055, 5.635, 6.536], [-14.126, 5.635, 6.536], [-3.653, 4.466, 7.526], [-11.725, 4.466, 7.526], [-0.382, 4.466, 7.526], [-8.454, 4.466, 7.526], [-4.447, 1.719, 8.154], [-12.518, 1.719, 8.154], [-7.659, 1.718, 8.153], [-15.73, 1.718, 8.153], [-2.019, 2.933, 8.971], [-10.09, 2.933, 8.971], [-6.054, 5.099, 9.076], [-14.125, 5.099, 9.076], [-16.12, 5.636, 9.234], [-8.049, 5.636, 9.234], [-4.059, 5.636, 9.233], [-12.13, 5.636, 9.233], [-2.018, 0.529, 9.326], [-10.09, 0.529, 9.326], [-6.054, 2.774, 9.602], [-14.125, 2.774, 9.602], [-3.618, 3.99, 10.446], [-11.69, 3.99, 10.446], [-0.418, 3.99, 10.446], [-8.489, 3.99, 10.446], [-4.411, 1.153, 11.004], [-12.514, 1.135, 11.016], [-7.664, 1.133, 11.02], [-15.766, 1.153, 11.006], [-2.017, 5.627, 11.802], [-10.088, 5.602, 11.893], [-6.038, 3.338, 12.11], [-14.142, 3.34, 12.11], [-0.043, 2.844, 12.147], [-8.095, 2.82, 12.148], [-3.993, 2.843, 12.147], [-12.084, 2.821, 12.148], [-2.019, 2.288, 12.354], [-10.09, 2.274, 12.341], [-6.024, 0.068, 12.39], [-14.152, 0.071, 12.391], [-3.575, 4.575, 13.331], [-11.7, 4.468, 13.38], [-0.464, 4.576, 13.333], [-8.478, 4.468, 13.38], [-4.362, 1.685, 13.915], [-12.46, 1.708, 13.943], [-7.723, 1.711, 13.948], [-15.814, 1.687, 13.917], [-2.016, 2.915, 14.768], [-10.086, 2.824, 14.767], [-6.052, 5.211, 14.77], [-14.129, 5.211, 14.769], [-0.053, 5.638, 15.086], [-8.129, 5.635, 15.046], [-3.984, 5.637, 15.086], [-12.05, 5.633, 15.043], [-2.019, 0.639, 15.612], [-10.089, 0.505, 14.951], [-5.998, 2.906, 15.067], [-14.178, 2.907, 15.07], [-3.82, 3.822, 15.976], [-11.72, 4.022, 16.359], [-0.212, 3.823, 15.977], [-8.46, 4.017, 16.362], [-2.019, 6.579, 17.695], [-0.121, 9.551, 17.919], [-5.448, 6.828, 18.057], [-3.919, 9.545, 17.919], [-8.499, 7.204, 18.048], [-7.172, 9.937, 17.981], [-11.683, 7.197, 18.057], [-10.092, 10.125, 17.58], [-14.732, 6.829, 18.061], [-13.006, 9.937, 17.986], [-3.611, 7.819, 20.455], [-2.017, 10.618, 20.35], [-6.857, 8.03, 20.544], [-5.256, 10.74, 20.539], [-10.086, 8.195, 20.458], [-8.497, 10.938, 20.514], [-13.32, 8.029, 20.547], [-11.678, 10.936, 20.518], [-0.424, 7.819, 20.455], [-14.919, 10.74, 20.54], [-2.019, 7.023, 23.084], [-0.405, 9.856, 23.084], [-5.248, 7.023, 23.084], [-3.634, 9.856, 23.084], [-8.476, 7.023, 23.084], [-6.862, 9.856, 23.084], [-11.705, 7.023, 23.084], [-10.091, 9.856, 23.084], [-14.934, 7.023, 23.084], [-13.319, 9.856, 23.084], [-3.634, 7.967, 25.646], [-2.019, 10.8, 25.646], [-6.862, 7.967, 25.646], [-5.248, 10.8, 25.646], [-10.091, 7.967, 25.646], [-8.476, 10.8, 25.646], [-13.319, 7.967, 25.646], [-11.705, 10.8, 25.646], [-0.405, 7.967, 25.646], [-14.934, 10.8, 25.646]]}, "structure_relaxed_by_DFT": {"cell_angstrom": [[0.0, 5.665, 0.0], [-16.143, 0.0, 0.0], [0.0, 0.0, 31.147]], "elements": ["O", "O", "O", "O", "La", "La", "O", "O", "Sc", "Sc", "Sc", "Sc", "O", "O", "La", "La", "O", "O", "O", "O", "O", "O", "O", "O", "La", "La", "O", "O", "Sc", "Sc", "Sc", "Sc", "O", "O", "La", "La", "O", "O", "O", "O", "O", "O", "O", "O", "La", "La", "O", "O", "Sc", "Sc", "Sc", "Sc", "O", "O", "La", "La", "O", "O", "O", "O", "O", "O", "O", "O", "La", "La", "O", "O", "Sc", "Sc", "Sc", "Sc", "O", "O", "La", "La", "O", "O", "O", "O", "Mg", "Mg", "Mg", "Mg", "Mg", "Mg", "Mg", "Mg", "Mg", "Mg", "Mg", "Mg", "Mg", "Mg", "Mg", "Mg", "Mg", "Mg", "Mg", "Mg", "Mg", "Mg", "Mg", "Mg", "Mg", "Mg", "Mg", "Mg", "Mg", "Mg", "Mg", "Mg", "Mg", "Mg", "Mg", "Mg", "Mg", "Mg", "Mg", "Mg"], "positions_angstrom": [[-4.155, 0.891, 5.501], [-12.227, 0.891, 5.501], [-7.952, 0.891, 5.5], [-16.024, 0.891, 5.5], [-2.018, 0.109, 6.211], [-10.09, 0.109, 6.211], [-6.054, 3.338, 6.114], [-14.126, 3.338, 6.114], [-16.042, 2.668, 6.434], [-7.97, 2.668, 6.434], [-4.138, 2.668, 6.433], [-12.209, 2.668, 6.433], [-2.018, 2.457, 6.499], [-10.09, 2.457, 6.499], [-6.055, 5.635, 6.536], [-14.126, 5.635, 6.536], [-3.653, 4.466, 7.526], [-11.725, 4.466, 7.526], [-0.382, 4.466, 7.526], [-8.454, 4.466, 7.526], [-4.447, 1.719, 8.154], [-12.518, 1.719, 8.154], [-7.659, 1.718, 8.153], [-15.73, 1.718, 8.153], [-2.019, 2.933, 8.971], [-10.09, 2.933, 8.971], [-6.054, 5.099, 9.076], [-14.125, 5.099, 9.076], [-16.12, 5.636, 9.234], [-8.049, 5.636, 9.234], [-4.059, 5.636, 9.233], [-12.13, 5.636, 9.233], [-2.018, 0.529, 9.326], [-10.09, 0.529, 9.326], [-6.054, 2.774, 9.602], [-14.125, 2.774, 9.602], [-3.618, 3.99, 10.446], [-11.69, 3.99, 10.446], [-0.418, 3.99, 10.446], [-8.489, 3.99, 10.446], [-4.412, 1.154, 10.984], [-12.524, 1.138, 10.99], [-7.655, 1.138, 10.99], [-15.767, 1.155, 10.984], [-2.018, 5.623, 11.812], [-10.09, 5.601, 11.948], [-6.035, 3.348, 12.044], [-14.144, 3.348, 12.044], [-0.033, 2.836, 12.163], [-8.086, 2.814, 12.152], [-4.004, 2.836, 12.164], [-12.093, 2.814, 12.152], [-2.018, 2.288, 12.332], [-10.089, 2.301, 12.305], [-6.037, 0.061, 12.41], [-14.142, 0.061, 12.41], [-3.594, 4.58, 13.305], [-11.75, 4.481, 13.332], [-0.442, 4.58, 13.305], [-8.429, 4.48, 13.333], [-4.379, 1.694, 13.908], [-12.487, 1.703, 13.911], [-7.69, 1.701, 13.909], [-15.8, 1.694, 13.907], [-2.018, 2.908, 14.781], [-10.09, 2.799, 14.781], [-6.058, 5.21, 14.77], [-14.12, 5.211, 14.77], [-0.044, 5.631, 15.072], [-8.141, 5.621, 15.024], [-3.992, 5.631, 15.072], [-12.038, 5.621, 15.024], [-2.018, 0.622, 15.54], [-10.089, 0.487, 14.769], [-6.018, 2.895, 15.131], [-14.162, 2.896, 15.13], [-3.816, 3.844, 15.968], [-11.706, 4.023, 16.301], [-0.22, 3.845, 15.968], [-8.471, 4.023, 16.302], [-2.017, 6.573, 17.681], [-0.158, 9.541, 17.934], [-5.388, 6.793, 18.089], [-3.874, 9.542, 17.934], [-8.512, 7.1, 18.09], [-7.19, 9.882, 18.003], [-11.663, 7.097, 18.092], [-10.089, 10.051, 17.625], [-14.787, 6.792, 18.088], [-12.986, 9.878, 18.003], [-3.604, 7.804, 20.485], [-2.017, 10.627, 20.371], [-6.857, 7.965, 20.555], [-5.276, 10.694, 20.548], [-10.088, 8.09, 20.502], [-8.518, 10.837, 20.54], [-13.321, 7.964, 20.555], [-11.66, 10.836, 20.541], [-0.43, 7.804, 20.485], [-14.902, 10.693, 20.548], [-2.018, 6.975, 23.066], [-0.404, 9.808, 23.066], [-5.246, 6.975, 23.066], [-3.632, 9.808, 23.066], [-8.475, 6.975, 23.066], [-6.861, 9.808, 23.066], [-11.704, 6.975, 23.066], [-10.089, 9.808, 23.066], [-14.932, 6.975, 23.066], [-13.318, 9.808, 23.066], [-3.632, 7.919, 25.629], [-2.018, 10.752, 25.629], [-6.861, 7.919, 25.629], [-5.246, 10.752, 25.629], [-10.089, 7.919, 25.629], [-8.475, 10.752, 25.629], [-13.318, 7.919, 25.629], [-11.703, 10.752, 25.629], [-0.404, 7.919, 25.629], [-14.932, 10.752, 25.629]]}, "notes_on_the_results": {"warnings": ["The ceramic's top, from which the height is taken, is at its highest O, and 0.38 Å above the bare face's. Of the atoms in its outer 1 Å, 3 of 6 O have risen by 0.24 to 0.38 Å and 1 of 6 O has sunk by 0.53 Å. The rest have kept their heights within 0.1 Å."]}, "run_times": ["search of a film's placings with PET-MAD (120 atoms): 94 s on 16 vCPUs (AMD EPYC).", "r²SCAN+rVV10 relaxation of a slab, 5 runs (40 to 120 atoms): 55 to 957 s each on 16 vCPUs (AMD EPYC, Intel Xeon).", "r²SCAN+rVV10 levels of a slab (120 atoms): 120 s on 16 vCPUs (Intel Xeon)."]}